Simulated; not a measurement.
{"formula": "NbI5", "space_group": "P-1", "property": "the band gap in LAK, TASK, mTASK or HLE17, semilocal stand-ins for a hybrid", "method": {"name": "a meta-GGA made for gaps, starting from the crystal as relaxed in r²SCAN+rVV10", "program": "VASP 6.6.1", "settings": {"functional": "HLE17"}, "run_in": "HLE17", "in_general": "Each meta-GGA is self-consistent on the ground state's structure and magnetic order, without spin–orbit coupling. In our tests against measured gaps, mean errors for s–p semiconductors and wide-gap insulators were: TASK +0.1 and −0.5 eV, mTASK +0.4 and +0.5, LAK −0.2 and −2.4, HLE17 −0.3 and −1.7, and r²SCAN −0.6 and −2.5. All were low for oxides with empty d shells, and TASK averaged −0.7 in oxides and fluorides. VASP gives the levels, and our own scripts find the band edges. Any check in GPAW calls Libxc through a wrapper of our own for LAK and HLE17, and makes some of its PAW files afresh.", "caveats": ["HLE17's authors scaled its exchange and correlation empirically, partly to match semiconductors' measured band gaps, and this crystal may have been among those used."]}, "structure": {"cell": {"a": 7.031, "b": 7.623, "c": 10.353, "alpha": 108.98, "beta": 90.95, "gamma": 116.28}, "sites": [["Nb", "2i", 0.1069, 0.2231, 0.2236], ["I", "2i", 0.0759, 0.8129, 0.558], ["I", "2i", 0.1272, 0.6113, 0.85], ["I", "2i", 0.2479, 0.1897, 0.9542], ["I", "2i", 0.3167, 0.0052, 0.2507], ["I", "2i", 0.4606, 0.592, 0.3369]], "relaxed_in": "r²SCAN+rVV10", "starting_structure": "a measured one from the Crystallography Open Database"}, "values": {"band_gap_in_HLE17_in_eV": 0.81, "excess_of_the_least_direct_gap_over_the_band_gap_in_HLE17_in_eV": 0.09}, "notes_on_the_results": {"notes": ["Band gap in HLE17, by VASP, on the structure that r²SCAN+rVV10 gave: 0.81 eV, indirect, from Γ to a point near k = (0.33, 0.14, −0.34). The least direct gap is 0.90 eV, at Γ. Here k is in the reciprocal axes of the conventional cell.", "Band gap in r²SCAN+rVV10 itself, by our DFT code in the ground state: 0.87 eV, indirect, from Γ to a point near k = (0.33, 0.14, −0.34)."]}, "run_times": {"this_calculation": ["VASP, HLE17 ground state and band-edge search (12 atoms, 48 k-points): 9.4 min on 16 vCPUs (AMD EPYC)."]}}